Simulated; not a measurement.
{"material": "amorphous Al₈₉La₁₁ oxynitride with 43% N", "nominal_atomic_percent": {"Al": 39.83, "La": 4.92, "N": 23.76, "O": 31.49}, "how_its_cells_were_made": "The learned potential PET-MAD-S 1.6 cooled 6 melts of about 102 atoms (starting temperature 3200 to 3900 K) at 71 to 85 K/ps, with its pressure corrected to DFT's, to 45% of their starting temperature, and then to 300 K in a few ps. VASP, in r²SCAN+rVV10 without spin, then relaxed each glass's atoms and volume at 0 K. Springs kept the hot anions from pairing. So fast a quench leaves more disorder than a real glass has, and the composition may really crystallise or unmix.", "cells": 6, "density": {"method": "The volume that VASP's r²SCAN+rVV10 gave after the learned potential's quench.", "known_error": "It was 4% from the measured density (root mean square) in 45 oxide glasses and dense films.", "g_per_cm3": 3.62}, "thermal_conductivity": {"method": "Calculated by the harmonic theory of Allen and Feldman, in r²SCAN+rVV10 without spin, by our plane-wave PAW DFT code. That relaxed each cell's atoms again at its volume, to 0.003 eV/Å, and found its force constants by perturbation theory, at 500 eV and Γ. They were interpolated to 4×4×4 wavevectors, with the long-ranged forces of the Born charges. A mode's diffusivity sums its couplings to the others by the heat flux, and we gave that sum's delta function a Gaussian's standard deviation of 1.4 to 1.6 meV, which is four spacings of the lower half of the modes. The modes have Bose–Einstein statistics, and the structure is frozen at every temperature. Anharmonicity, the long free paths of sound waves, any electrons' heat and a film's interfaces are left out.", "known_error": "It usually reads low, and it failed its check on films. For about 55 bulk oxide glasses at room temperature, it gave a median 0.8 of the measured value, and 0.65 to 1.1 for eight in ten. About a quarter of those were measured as diffusivities, which we multiplied by our own heat capacities. For 19 oxide and nitride films the median was 0.8 too, but that range was 0.5 to 1.6, and it predicted the changes between one laboratory's films no better than assuming none. In–Zn and In–Ga–Zn oxides read 0.45 to 0.75, and no oxide of Hf or Zr could be checked. Other temperatures are nearly unchecked, and the cold values can be much lower still, as Si₃N₄'s was at 100 K.", "numerical_tests": "In tests on three to fourteen oxide cells each, other k-points, a higher cutoff or HSE06 moved the value at 300 K by under 2%. Twice the atoms moved Al₂O₃'s by 2%, and SiO₂'s by −1 ± 8%. VASP's force constants, with our own sum, agreed within 3% in two cells.", "at_300_k_w_per_m_k": 1.2, "its_standard_error_over_the_cells": 0.02, "by_cell_at_300_k_w_per_m_k": {"1": 1.25, "2": 1.2, "3": 1.24, "4": 1.21, "5": 1.15, "6": 1.13}, "thermal_diffusivity_at_300_k_mm2_per_s": 0.524, "by_temperature_w_per_m_k": {"100 K": 0.443, "150 K": 0.717, "200 K": 0.928, "250 K": 1.08, "300 K": 1.2, "400 K": 1.34, "500 K": 1.42, "600 K": 1.47}}, "minimum_thermal_conductivity": {"method": "Cahill and Pohl's formula, for comparison, with the speeds of sound from Voigt's averages of VASP's r²SCAN+rVV10 elastic constants. For those a learned potential proposed how the ions follow a strain.", "known_error": "For about 75 oxides and nitrides, the value at 300 K was a median 1.0 times the measured one, and 0.7 to 1.6 for eight in ten. Such cells' Young's moduli average about a fifth under the measured ones, so the speeds are probably a tenth low.", "longitudinal_and_transverse_speeds_km_per_s": [7.73, 4.29], "at_300_k_w_per_m_k": 1.3, "at_high_temperature_w_per_m_k": 1.7}, "thermodynamics": {"method": "Our harmonic sums over the same r²SCAN+rVV10 modes of our DFT code, at constant volume.", "known_error": "They weren't checked against measurements. They leave out anharmonicity, expansion, the glass transition and the configurational entropy.", "heat_capacity_j_per_g_k": {"100 K": 0.191, "150 K": 0.329, "200 K": 0.451, "250 K": 0.552, "300 K": 0.631, "400 K": 0.74, "500 K": 0.806, "600 K": 0.847}, "vibrational_entropy_at_300_k_j_per_k_and_mole_of_atoms": 14.1, "zero_point_energy_mev_per_atom": 88.1}, "vibrations": {"method": "Our sums over the same harmonic r²SCAN+rVV10 modes and Allen–Feldman diffusivities of our DFT code, with the cells pooled. A participation ratio is 1 where all atoms share a mode's energy equally.", "known_error": "They weren't checked against measurements. In four cells of various glasses, VASP's wavenumbers agreed within about 5 cm⁻¹ (root mean square). So small a cell describes the lowest band poorly, and overstates a localised mode's participation ratio.", "columns": ["per cent of the modes", "their mean diffusivity in mm²/s", "per cent of the conductivity at 300 K", "their mean participation ratio at Γ", "per cent of the infrared intensity at Γ, by the Born charges of every cell"], "by_wavenumber_per_cm": {"0 to 100": [3.8, 0.76, 8.3, 0.07, 0.8], "100 to 200": [10.8, 0.606, 18.1, 0.35, 3.0], "200 to 300": [14.5, 0.648, 24.3, 0.48, 4.4], "300 to 400": [14.6, 0.618, 21.0, 0.47, 8.0], "400 to 500": [11.7, 0.515, 12.2, 0.44, 8.9], "500 to 600": [11.6, 0.374, 7.3, 0.39, 14.5], "600 to 700": [11.2, 0.269, 4.2, 0.32, 23.4], "700 to 800": [10.4, 0.228, 2.6, 0.24, 23.7], "800 to 900": [7.6, 0.254, 1.7, 0.19, 9.6], "900 to 1000": [3.2, 0.172, 0.4, 0.07, 3.2], "1000 to 1100": [0.4, 0.029, 0.0, 0.02, 0.5], "1100 to 1200": [0.1, 0.008, 0.0, 0.02, 0.1]}}, "dielectric_response": {"method": "Perturbation theory in r²SCAN+rVV10 by our DFT code, on a shifted 2×2×2 mesh, with the ions' part from the harmonic modes at Γ. One soft mode can dominate that part in a cell, so these are medians over every cell.", "known_error": "These weren't themselves checked against measurements. In 356 oxide cells both constants were a median 2% above those of a method in VASP, whose static constant erred by about 25% against measured oxides. That one was 1.6 to 1.8 times too high for five of nine films with much La or Zr, and only 0.4 to 0.6 of the four highest measured constants, those of Nb₂O₅, SrTa₂O₆, LaLuO₃ and a bismuth borate.", "electronic_dielectric_constant": 3.69, "static_dielectric_constant": 11.2, "mean_born_charges_e": {"Al": 2.62, "La": 3.96, "N": -2.4, "O": -2.12}}, "run_times": ["r²SCAN+rVV10 relaxation, perturbation theory with a field and Allen–Feldman sums in our DFT code, 6 runs (96 to 105 atoms): 342 to 678 s each on 16 vCPUs (AMD EPYC, Intel Xeon)."]}